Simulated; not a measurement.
{"formula": "TiRh4Zn2In", "space_group": "P4/mmm", "property": "plasma frequency and Fermi velocity", "method": {"name": "r²SCAN", "program": "The DFT code and BoltzTraP2 26.3.1", "known_error": "In our tests on 28 metals, its plasma frequencies missed the measured ones by 13% in the median and were mostly too high, most of all in the magnets Fe and FeSn, at 1.7 and 2.6 times the measured."}, "notes": ["BoltzTraP2 interpolated the bands from 168 irreducible k-points. The sums over the Fermi surface are at 300 K, without spin–orbit coupling. The plasma frequency is Drude's, unscreened. All electrons are taken to have one mean free path λ, which isn't calculated. Correlations that make electrons heavier are left out."], "values": {"plasma_frequency_eV": 3.64, "rms_fermi_velocity_1e5_m_per_s": 5.72, "resistivity_times_mean_free_path_1e-16_ohm_m2": 23.7, "lowest_plasma_frequency_eV": 3.55, "highest_plasma_frequency_eV": 3.82, "resistivity_times_mean_free_path_along_best_axis_1e-16_ohm_m2": 22.4, "resistivity_times_mean_free_path_along_worst_axis_1e-16_ohm_m2": 24.3}, "structure": {"cell": {"a": 4.3, "c": 6.211}, "sites": [["Ti", "1a", 0, 0, 0], ["Rh", "4i", 0, 0.5, 0.2409], ["Zn", "1b", 0, 0, 0.5], ["Zn", "1c", 0.5, 0.5, 0], ["In", "1d", 0.5, 0.5, 0.5]], "relaxed_in": "r²SCAN", "starting_structure": "a calculated one from the Open Quantum Materials Database"}, "ground_state": {"method": "r²SCAN", "program": "dft", "energy_above_hull_meV_per_atom": 0, "magnetic_order": "none"}, "notes_on_the_results": {"notes": ["The plasma frequency is 3.55 eV in the ab plane and 3.82 along c, with a root mean square of 3.64. On their own k-mesh, these sums have 0.22 states per eV and atom at the Fermi level.", "The resistivity times λ is 24.3 × 10⁻¹⁶ Ω m² in the ab plane and 22.4 along c, with a harmonic mean of 23.7."]}, "run_times": {"this_property": ["r²SCAN single point with band energies, 2 runs (8 atoms, 392 k-points): 16 s (bands at 75 k-points) and 17 s (bands at 168 k-points) on 4 vCPUs (AMD EPYC).", "r²SCAN single point with band energies (8 atoms, 392 k-points, bands at 320 k-points): 14 s on 16 vCPUs (AMD EPYC).", "BoltzTraP2, band interpolation and Boltzmann transport, 2 runs (8 atoms, 7 bands): 8 s (168 irreducible k-points) and 11 s (75 irreducible k-points) on 4 vCPUs (AMD EPYC).", "Together these used 7.2 vCPU-minutes."]}}